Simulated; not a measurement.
{"formula": "NaSnO(AsO4)", "space_group": "C2/c", "property": "effective masses", "method": {"name": "r²SCAN without spin–orbit coupling or phonons, as the bare bands' conductivity masses, averaged over each edge's carriers at 300 K", "program": "The DFT code and BoltzTraP2 26.3.1", "known_error": "We have no test on bands as narrow as its holes', whose masses depend strongly on the functional, and whose real carriers often hop as small polarons, while in our tests the electrons' masses of 12 semiconductors were 8% off HSE06's."}, "notes": ["A carrier's mass is the harmonic mean over directions.", "The distance to the next band is the least at one k-point, among the states within 0.1 eV of the edge.", "The remaining notes are on the crystal's structure and ground state.", "The gap in r²SCAN is typically 20 to 30% too narrow, by our tests."], "values": {"electron_mass_mₑ": 0.39, "electron_masses_by_direction_mₑ": {"at 10° from the normal to the ab plane": 0.36, "along b": 0.39, "at 10° from a": 0.42}, "electron_density_of_states_mass_mₑ": 0.38, "effective_density_of_conduction_states_at_300_K_per_cm3": 5.9e+18, "conduction_bottom_at": "Γ", "distance_to_the_next_conduction_band_eV": 2.29, "hole_mass_mₑ": 5.1, "hole_masses_by_direction_mₑ": {"at 6° from c": 2.4, "at 6° from the normal to the bc plane": 8.0, "along b": 19}, "hole_density_of_states_mass_mₑ": 11, "effective_density_of_valence_states_at_300_K_per_cm3": 8.6e+20, "valence_top_at": "Γ", "distance_to_the_next_valence_band_eV": 0.17}, "structure": {"cell": {"a": 6.866, "b": 8.992, "c": 7.237, "beta": 114.1}, "sites": [["Na", "4e", 0, 0.3303, 0.25], ["Sn", "4a", 0, 0, 0], ["As", "4e", 0, 0.6803, 0.25], ["O", "4e", 0, 0.0814, 0.25], ["O", "8f", 0.11, 0.2128, 0.6251], ["O", "8f", 0.1796, 0.4344, 0.9197]], "relaxed_in": "r²SCAN", "starting_structure": "a calculated one from the Alexandria database"}, "ground_state": {"method": "r²SCAN", "program": "dft", "energy_above_hull_meV_per_atom": 0, "magnetic_order": "none"}, "run_times": {"this_property": ["r²SCAN single point with band energies, 5 runs (16 atoms, 48 k-points): from 7 s (bands at 129 k-points) to 21 s (bands at 320 k-points) on 16 vCPUs, summing to 62 s.", "BoltzTraP2, band interpolation and Boltzmann transport (16 atoms, 4 bands, 475 irreducible k-points): 6 s on 4 vCPUs (AMD EPYC).", "Together these used 17 vCPU-minutes."]}}